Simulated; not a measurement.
{"formula": "BaGa2O4", "space_group": "Cmc2_1", "property": "Seebeck coefficient against doping and temperature", "of": {"carriers": "holes"}, "method": {"name": "Boltzmann equation at a constant relaxation time, on r²SCAN's bands with spin–orbit coupling", "program": "The DFT code and BoltzTraP2 26.3.1", "known_error": "In our only tests with gaps over 1 eV in r²SCAN, on three oxides and TiCoSb, whose gaps reach 2.2 eV, it fell short of all 14 measured coefficients, typically by a third. Our checks add no k-points between the lines that a note describes, so a value can occasionally be off by several times what they show, above all where many bands cross near an edge, as in a supercell."}, "notes": ["Each mass is that of one parabolic band with as many holes and the same conductivity or Seebeck coefficient.", "The values without an axis are for grains of all orientations side by side.", "While one sign of carrier conducts, the coefficient depends on how the relaxation time changes with energy, and not on its length. The second set of values has scattering in proportion to the density of states, which in doped crystals missed measurements by more, nearly always falling short, and sometimes had the wrong sign.", "Doping only moves the Fermi level in the static crystal's bands, which is crude at 10²¹ per cm³. Phonon drag and polarons are left out, and whether the crystal can be so doped or so heated isn't calculated.", "The remaining notes are on the crystal's structure and ground state.", "The gap in r²SCAN is typically 20 to 30% too narrow, by our tests."], "caution": "Some of these results are doubtful; see the notes after them.", "structure": {"cell": {"a": 8.51, "b": 18.835, "c": 5.337}, "sites": [["Ba", "4a", 0, 0.1195, 0], ["Ba", "4a", 0, 0.37, 0.4643], ["Ga", "8b", 0.2042, 0.2102, 0.4728], ["Ga", "8b", 0.216, 0.0442, 0.4935], ["O", "4a", 0, 0.0525, 0.4845], ["O", "4a", 0, 0.2205, 0.3655], ["O", "8b", 0.2101, 0.3732, 0.8515], ["O", "8b", 0.2116, 0.2107, 0.818], ["O", "8b", 0.2243, 0.4635, 0.324]], "relaxed_in": "r²SCAN", "starting_structure": "a guess, made by putting other elements into another crystal's structure, and relaxing or resizing it with learned potentials"}, "values": {"net_doping_per_cm3": [1e+18, 1e+19, 1e+20, 1e+21], "seebeck_coefficient_microvolt_per_K": {"300 K": [809, 611, 412, 211], "600 K": [850, 652, 453, 254], "900 K": [884, 686, 488, 289]}, "seebeck_coefficient_with_scattering_by_density_of_states_microvolt_per_K": {"300 K": [821, 622, 424, 226], "600 K": [866, 668, 469, 270], "900 K": [888, 690, 492, 292]}, "seebeck_coefficient_by_axis_microvolt_per_K": {"a": {"300 K": [821, 622, 423, 218], "600 K": [845, 646, 448, 246], "900 K": [873, 675, 476, 277]}, "b": {"300 K": [798, 599, 401, 202], "600 K": [851, 653, 454, 256], "900 K": [897, 698, 500, 303]}, "c": {"300 K": [800, 602, 403, 205], "600 K": [857, 658, 460, 262], "900 K": [892, 694, 495, 297]}}, "conductivity_over_relaxation_time_1e18_per_ohm_m_s": {"300 K": [0.0012, 0.012, 0.12, 1.1], "600 K": [0.00088, 0.0088, 0.088, 0.85], "900 K": [0.00073, 0.0073, 0.073, 0.71]}, "conductivity_over_relaxation_time_by_axis_1e18_per_ohm_m_s": {"a": {"300 K": [0.0016, 0.016, 0.16, 1.6], "600 K": [0.0012, 0.012, 0.12, 1.2], "900 K": [0.00098, 0.0098, 0.098, 0.95]}, "b": {"300 K": [0.00067, 0.0067, 0.066, 0.62], "600 K": [0.00048, 0.0048, 0.047, 0.45], "900 K": [0.00041, 0.0041, 0.04, 0.39]}, "c": {"300 K": [0.0013, 0.013, 0.13, 1.2], "600 K": [0.00094, 0.0094, 0.093, 0.9], "900 K": [0.0008, 0.008, 0.08, 0.78]}}, "fermi_level_below_the_valence_band_top_eV": {"300 K": [-0.2, -0.14, -0.08, -0.01], "600 K": [-0.43, -0.31, -0.19, -0.07], "900 K": [-0.68, -0.5, -0.32, -0.14]}, "conductivity_mass_in_electron_masses": {"300 K": [24, 24, 24, 25], "600 K": [32, 32, 32, 33], "900 K": [39, 39, 39, 40]}, "seebeck_mass_in_electron_masses": {"300 K": [12, 12, 11, 11], "600 K": [7.9, 7.9, 7.9, 7.5], "900 K": [6.9, 6.9, 6.9, 6.7]}, "highest_power_factor_over_relaxation_time_1e10_W_per_m_K2_s": {"300 K": 5.0, "600 K": 5.5, "900 K": 5.9}, "doping_at_that_power_factor_per_cm3": {"300 K": 1e+21, "600 K": 1e+21, "900 K": 1e+21}, "seebeck_coefficient_at_that_power_factor_microvolt_per_K": {"300 K": 211, "600 K": 254, "900 K": 289}, "gap_of_these_bands_eV": 3.84}, "ground_state": {"method": "r²SCAN", "program": "dft", "energy_above_hull_meV_per_atom": 0, "magnetic_order": "none"}, "notes_on_the_results": {"notes": ["The holes are so heavy that they may hop rather than move in bands, which the calculation assumes.", "The bands have a gap of 3.84 eV, against a gap of 3.85 eV without spin–orbit coupling.", "Within 0.3 eV of their top, the valence bands have maxima at Γ (one valley), at the zone-boundary point k = (0.5, 0.5, 0.5) (one valley, 0.02 eV lower), at Γ (one valley, 0.03 eV lower), at a point near k = (0, 1, 0.14) (2 valleys, in one spin–orbit branch, 0.08 eV lower) and further off at other points. Here k is in the reciprocal axes of the conventional cell. Valleys with a barrier of under 15 meV between them count as one. Where the coupling parts the spins, a valley that is named for a point may lie beside it. Where two bands cross, the interpolation can make the crossing look like a valley.", "The sums count the calculated bands' states within 1.2 eV of the band edges, with BoltzTraP2's limit on the Fermi function's argument (fd._FD_XMAX) set to 60. For the second set, our script finds the mean squared velocity at each energy in bins of 0.005 meV, on up to eight randomly shifted k-meshes.", "BoltzTraP2 interpolated the bands from 362 k-points that symmetry leaves distinct, and misses further points near the edges by about 1 meV. The crystal's lattice planes lie up to 9.4 Å apart, so each k-point near a band edge was put on a line of 16 across the zone, at right angles to those planes. As a check, the sums were repeated with lines of half as many, and with a Fourier series that is smoother from one line to the next, each time with other random shifts. That changes the given tables of Seebeck coefficients and conductivities by 4% or less, with a coefficient's size taken as at least 86 μV/K and at most 500.", "The highest power factor is sought among the dopings of 10¹⁷ to 10²¹ per cm³ that give the coefficient the carriers' own sign, and leave the Fermi level within 0.5 eV of the gap. At 300, 600 and 900 K it is still rising at one of those limits."]}, "run_times": {"this_property": ["r²SCAN+SOC single point with band energies, 3 runs (28 atoms, 24 k-points): from 48 s (bands at 26 k-points) to 97 s (bands at 61 k-points) on 16 vCPUs (AMD EPYC), summing to 3.2 min.", "r²SCAN+SOC single point with band energies, 2 runs (28 atoms, 24 k-points, bands at 141 k-points): 3.3 to 7.2 min each on 16 vCPUs (Intel Xeon).", "BoltzTraP2, band interpolation and Boltzmann transport, 3 runs (28 atoms, 48 bands): from 53 s to 64 s (both of those: 362 irreducible k-points) on 4 vCPUs (Intel Xeon), summing to 2.9 min.", "BoltzTraP2, band interpolation and search for valleys (28 atoms, 48 bands, 86 irreducible k-points): 4 s on 4 vCPUs (AMD EPYC).", "Together these used 3.9 vCPU-hours."]}}